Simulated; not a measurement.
{"formula": "Fe2Sn3", "space_group": "P-4c2", "property": "magnetic ground state among collinear orders", "method": {"name": "r²SCAN", "program": "dft", "known_error": "On metals of V to Ni other than oxides and halides in our tests, it told rightly whether a magnet has a net moment or is an antiferromagnet in 82 of 96, made strong magnets' net moments 14% too large on average, and gave moments to 13 of 22 that have no magnetic order. Its competing phases and elements may have used any of our builds. Put on one zero, their energies agreed within 0.13 meV per atom in nine of ten, but about one magnetic run in fifty ended in another state."}, "notes": ["The moments are spins alone, and a site's is that within a sphere whose radius is about 0.4 of its atom's shortest bond.", "A label such as Fe1 counts that element's sites, in the structure's order.", "The values with spin–orbit coupling rest on a further run, with no atom moved and the spins started along c. All the others leave it out.", "The polarisation is averaged over about 0.1 eV, and is negative since it favours the spin of the negative moments.", "Moments that are too large can reverse the polarisation's sign, as they do in iron.", "r²SCAN puts the magnetic metals Cr, Fe and Co too low in energy beside many of their compounds, so one that has been made can seem unstable, most of all where that element is among its competing phases. r²SCAN puts grey tin, the reference for Sn, about 0.1 eV per atom too far below white tin, the metal (against the real difference in Mehl et al., arXiv:2010.07168). So a metal's formation energy can be about 0.1 eV too high for each Sn atom, as our fit to measured intermetallics also finds, with a wide scatter. That changes its energy above the hull only where elemental Sn is a competing phase.", "r²SCAN can give a metal moments that are too large, or that the real one lacks, and can choose the wrong order."], "caution": "Some of these results are doubtful; see the notes after them.", "structure": {"cell": {"a": 6.192, "c": 9.928}, "sites": [["Fe", "2a", 0, 0, 0.25], ["Fe", "2d", 0.5, 0.5, 0], ["Fe", "4i", 0, 0.5, 0.1249], ["Sn", "4e", 0.3164, 0.3164, 0.25], ["Sn", "8j", 0.1629, 0.277, 0.9159]], "relaxed_in": "r²SCAN", "starting_structure": "a guess, made by putting other elements into a known structure and scaling its cell"}, "values": {"magnetic_order": "ferrimagnetic", "kind_of_order_is_decided_in_this_method": true, "net_moment_μB_per_formula_unit": 0.0, "site_moments_μB": {"Fe1": 2.35, "Fe2": 2.5, "Fe3": -2.42}, "spin_polarisation_at_fermi_level_percent": -3, "with_spin_orbit": {"sizes_of_spin_moments_μB": {"Fe": {"from": 2.35, "to": 2.5}}}, "without_it_on_the_same_k_points": {"sizes_of_spin_moments_μB": {"Fe": {"from": 2.35, "to": 2.5}}}, "list_of_orders": [{"order": "the ground state's order (spins opposed in all of the Fe1–Fe3 pairs at 3.37 Å and all of the Fe2–Fe3 pairs at 3.38 Å)", "energy_meV_per_magnetic_atom": -160}, {"order": "spins opposed in half of the Fe1–Fe3 pairs at 3.37 Å and all of the Fe2–Fe3 pairs at 3.38 Å", "energy_meV_per_magnetic_atom": -97}, {"order": "spins opposed in 3/4 of the Fe1–Fe3 pairs at 3.37 Å and 3/4 of the Fe2–Fe3 pairs at 3.38 Å", "energy_meV_per_magnetic_atom": -89}, {"order": "parallel spins", "energy_meV_per_magnetic_atom": 0}]}, "ground_state": {"method": "r²SCAN", "program": "dft", "energy_above_hull_meV_per_atom": 273}, "notes_on_the_results": {"notes": ["By their coarse meshes of k-points, the list's energies can be several meV off.", "Spins are opposed in all of the Fe2–Fe3 pairs at 3.34 Å and in all of the Fe1–Fe3 pairs at 3.34 Å.", "This is the lowest state found from 45 collinear starts. The list's distances and energies, per Fe, are from rougher runs with fewer k-points, on the structure relaxed from parallel spins. With the two compared states relaxed and with the full k-points, this state lies 179 meV per Fe below parallel spins. The list leaves out further states, from −76 up."]}}